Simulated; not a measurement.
{"formula": "RbCr3S5", "space_group": "C2/m", "property": "effective masses", "method": {"name": "r²SCAN without spin–orbit coupling or phonons, as the bare bands' conductivity masses, averaged over each edge's carriers at 300 K", "program": "The DFT code and BoltzTraP2 26.3.1", "known_error": "We have no test on magnets or on bands as narrow as its electrons' and holes', whose masses depend strongly on the functional, and whose real carriers often hop as small polarons."}, "notes": ["A carrier's mass is the harmonic mean over directions.", "The distance to the next band is the least at one k-point, among the states within 0.1 eV of the edge.", "The moments are held in their order, which a real crystal may have lost at 300 K. Another order, even of nearly the same energy, can halve or double a heavy mass.", "The remaining notes are on the crystal's structure and ground state.", "r²SCAN can choose the wrong magnetic order, or give one to a crystal that really has none."], "caution": "The crystal's structure or ground state is in some doubt; see the notes after the results.", "structure": {"cell": {"a": 19.538, "b": 3.533, "c": 12.197, "beta": 123.03}, "sites": [["Rb", "4i", 0.246, 0, 0.3332], ["Cr", "2a", 0, 0, 0], ["Cr", "2c", 0, 0, 0.5], ["Cr", "4i", 0.3363, 0, 0.1112], ["Cr", "4i", 0.486, 0, 0.731], ["S", "4i", 0.0755, 0, 0.8936], ["S", "4i", 0.0912, 0, 0.4175], ["S", "4i", 0.2427, 0, 0.8836], ["S", "4i", 0.4207, 0, 0.8476], ["S", "4i", 0.425, 0, 0.3494]], "relaxed_in": "r²SCAN", "starting_structure": "a calculated one from the Materials Project"}, "values": {"electron_mass_mₑ": 3.1, "electron_masses_by_direction_mₑ": {"at 5° from a": 2.4, "along b": 2.4, "at 5° from the normal to the ab plane": 6.6}, "electron_density_of_states_mass_mₑ": 2.9, "effective_density_of_conduction_states_at_300_K_per_cm3": 1.3e+20, "distance_to_the_next_conduction_band_of_its_spin_eV": 0.04, "hole_mass_mₑ": 5.6, "hole_masses_by_direction_mₑ": {"along b": 4.2, "at 14° from c": 4.3, "at 14° from the normal to the bc plane": 15}, "hole_density_of_states_mass_mₑ": 6.7, "effective_density_of_valence_states_at_300_K_per_cm3": 4.3e+20, "distance_to_the_next_valence_band_of_its_spin_eV": 0.0}, "ground_state": {"method": "r²SCAN", "program": "dft", "energy_above_hull_meV_per_atom": 0, "magnetic_order": "antiferromagnetic", "kind_of_order_is_decided_in_this_method": false}, "notes_on_the_results": {"notes": ["The magnetic cell is twice as large as the crystal's primitive cell. That folds the bands, so the next band can be the same one, brought from another wavevector.", "The remaining notes are on the crystal's structure and ground state.", "The magnetic order is undecided, since the lowest states are too close to rank with confidence.", "In its magnetic order, a distortion shifts atoms by up to 0.03 Å, which is averaged out in the structure that is given.", "Without a U, the gap in r²SCAN of a compound with moments on an open d shell can be several times too narrow."]}, "run_times": {"this_property": ["r²SCAN single point with band energies, 9 runs (36 atoms, 90 k-points, spin-polarised): from 46 s (bands at 5 k-points) to 5.6 min (bands at 268 k-points) on 16 vCPUs (AMD EPYC), summing to 29 min.", "BoltzTraP2, band interpolation and Boltzmann transport (36 atoms, 32 bands, 427 irreducible k-points): 29 s on 4 vCPUs (AMD EPYC).", "Together these used 7.8 vCPU-hours."]}}